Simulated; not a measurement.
{"formula": "CsMoO3(IO3)", "space_group": "Pna2_1", "property": "electric field gradients and quadrupole couplings", "method": {"name": "r²SCAN", "program": "dft", "known_error": "In our tests on 74 crystals, 83 quadrupole couplings of various elements lay typically 10% from the measured ones, and within 25% four times in five, though small ones can be far off."}, "notes": ["The gradients are for atoms at rest. Vzz is the tensor's principal value of largest size. A coupling is the size of eQVzz/h, for the isotope's tabulated quadrupole moment Q (Stone, IAEA, INDC(NDS)-0833, 2021). A site's number counts its element's sites in the structure's order.", "Spin–orbit coupling is left out, which can move the gradients at and beside I. In our tests it moved some heavy elements' by next to nothing, and Bi's in Bi₂Se₃ by over half.", "The remaining notes are on the crystal's structure and ground state.", "The gap in r²SCAN is typically 20 to 30% too narrow, by our tests."], "caution": "Some of these results are doubtful; see the notes after them.", "structure": {"cell": {"a": 7.926, "b": 10.492, "c": 7.44}, "sites": [["Cs", "4a", 0.0151, 0.1225, 0], ["Mo", "4a", 0.0063, 0.4718, 0.2302], ["I", "4a", 0.2255, 0.7393, 0.0571], ["O", "4a", 0.0569, 0.51, 0.9683], ["O", "4a", 0.0727, 0.1582, 0.5457], ["O", "4a", 0.1385, 0.6425, 0.671], ["O", "4a", 0.1399, 0.6546, 0.2544], ["O", "4a", 0.1896, 0.3862, 0.2619], ["O", "4a", 0.2165, 0.3835, 0.6767]], "relaxed_in": "r²SCAN", "starting_structure": "a measured one from the Crystallography Open Database"}, "values": {"sites": {"Cs": {"Vzz_1e21_V_per_m2": 4.73, "asymmetry": 0.85, "isotope": "133Cs", "quadrupole_coupling_size_MHz": 0.393, "highest_NQR_line_MHz": 0.078}, "Mo": {"Vzz_1e21_V_per_m2": 9.48, "asymmetry": 0.34, "isotope": "95Mo", "quadrupole_coupling_size_MHz": 5.04, "highest_NQR_line_MHz": 1.48}, "I": {"Vzz_1e21_V_per_m2": -53.9, "asymmetry": 0.0, "Vzz_axis": "at 60° to its shortest bond (to O)", "isotope": "127I", "quadrupole_coupling_size_MHz": 896, "highest_NQR_line_MHz": 269}, "O1": {"Vzz_1e21_V_per_m2": 4.64, "asymmetry": 0.39, "isotope": "17O", "quadrupole_coupling_size_MHz": 2.88, "highest_NQR_line_MHz": 0.838}, "O2": {"Vzz_1e21_V_per_m2": 13.3, "asymmetry": 0.22, "isotope": "17O", "quadrupole_coupling_size_MHz": 8.25, "highest_NQR_line_MHz": 2.45}, "O3": {"Vzz_1e21_V_per_m2": 3.25, "asymmetry": 0.4, "isotope": "17O", "quadrupole_coupling_size_MHz": 2.01, "highest_NQR_line_MHz": 0.587}, "O4": {"Vzz_1e21_V_per_m2": 13.7, "asymmetry": 0.32, "isotope": "17O", "quadrupole_coupling_size_MHz": 8.48, "highest_NQR_line_MHz": 2.49}, "O5": {"Vzz_1e21_V_per_m2": 3.03, "asymmetry": 0.64, "isotope": "17O", "quadrupole_coupling_size_MHz": 1.88, "highest_NQR_line_MHz": 0.527}, "O6": {"Vzz_1e21_V_per_m2": 15.3, "asymmetry": 0.18, "isotope": "17O", "quadrupole_coupling_size_MHz": 9.46, "highest_NQR_line_MHz": 2.82}}}, "ground_state": {"method": "r²SCAN", "program": "dft", "energy_above_hull_meV_per_atom": 0, "magnetic_order": "none"}, "notes_on_the_results": {"notes": ["Among the atoms of I, Vzz lies along 4 different directions.", "By Löwdin's projections, I's p orbital along the axis of Vzz holds 1.15 electrons, and the two across it 0.83 each on average. These counts move charge from anions to cations, so they compare only between sites with like neighbours, and to about 0.03 electron. In our tests such counts followed large changes of a gradient, but not always those of about 10%.", "Where the asymmetry is near 1, Vzz's sign and axis say little."]}, "run_times": {"this_property": ["r²SCAN single point with electric field gradients (36 atoms, 72 k-points): 28 s on 16 vCPUs (AMD EPYC).", "r²SCAN single point (36 atoms, 72 k-points): 44 s on 16 vCPUs (AMD EPYC).", "Together these used 19 vCPU-minutes."]}}